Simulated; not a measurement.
{"formula": "YBi2MnO6", "space_group": "P1", "property": "orbital make-up of the electronic states", "method": {"name": "r²SCAN+U (U = 1.7 eV on Mn), with Löwdin's projections of the states", "program": "our DFT code", "known_error": "In our tests on eleven compounds of Cr to Ni, VASP's U, which acts on other orbitals than our DFT code's, gave the d states 1 to 9 points more of the valence edge, in one made the lowest empty state another band's, and moved the d states' centre up by up to 0.4 eV and the anion's p down by up to 0.6 in the five where those were compared, while another choice of orbitals often changes a share by 10 to 60% of itself."}, "notes": ["Our DFT code projects the states on free atoms' orbitals, made orthogonal by Löwdin's method, and our own script averages over energy, so counts and shares are approximate.", "A shell's centre is the mean energy of the middle 80% of its filled states, over all its element's atoms, and its marks are the means around their 10% and 90% points. Its count includes its share of the bonds, so a formally empty shell has one too.", "What a shell has below the lowest energy that is counted, as in the 2s bands of N, O and F, is left out, so its count can be short.", "Energies are from the valence-band top, and states are counted down to −12 eV, or −17 for Bi 6s. A shell may have gaps between its marks, so its centre is a mean and needn't be a level. Weight in a distant band can pull a mark far out, and the centre too.", "The U lowers the filled states of the shell that it acts on and raises the empty ones, so these figures depend on its size.", "The shares of the highest filled and the lowest empty state are means over any states that are degenerate with them. Those within 0.3 eV can differ, since a flatter band nearby can outweigh that state.", "The rest of the states lies in shells that aren't named, such as most elements' outer s, or in no orbital, as between the atoms. Most metals' empty p shells aren't projected on, so their neighbours' counts and shares take in part of that weight.", "The d shell of Y is wide enough to take in part of the neighbours' states, so its weight in the filled states can be too high.", "These states are calculated without spin–orbit coupling, which would split Bi 6p.", "The remaining notes are on the crystal's structure and ground state.", "In our tests on oxides, the gap in r²SCAN with a U missed measured ones by 0.5 eV on average, and was about as often too wide as too narrow.", "r²SCAN+U can choose the wrong magnetic order, or give one to a crystal that really has none."], "caution": "The crystal's structure or ground state is in some doubt; see the notes after the results.", "structure": {"cell": {"a": 5.543, "b": 5.789, "c": 6.037, "alpha": 118.32, "beta": 117.33, "gamma": 90.26}, "sites": [["Y", "1a", 0, 0, 0], ["Bi", "1a", 0.2503, 0.829, 0.549], ["Bi", "1a", 0.7973, 0.3465, 0.5756], ["Mn", "1a", 0.4947, 0.465, 0.9579], ["O", "1a", 0.1418, 0.157, 0.46], ["O", "1a", 0.1974, 0.6372, 0.9675], ["O", "1a", 0.3363, 0.1717, 0.9736], ["O", "1a", 0.6321, 0.6754, 0.8476], ["O", "1a", 0.7343, 0.2431, 0.8763], ["O", "1a", 0.8411, 0.6943, 0.4867]], "relaxed_in": "r²SCAN+U (U = 1.7 eV on Mn)", "starting_structure": "a calculated one from the Alexandria database"}, "values": {"filled_shells": {"Y 4d": {"electrons_per_atom": 1.2, "centre_eV": -3.42, "lower_mark_eV": -6.6, "upper_mark_eV": -1.3}, "Bi 6s": {"electrons_per_atom": 1.7, "centre_eV": -8.6, "lower_mark_eV": -10.0, "upper_mark_eV": -1.3}, "Bi 6p": {"electrons_per_atom": 1.4, "centre_eV": -3.68, "lower_mark_eV": -5.1, "upper_mark_eV": -1.5}, "Mn 3d": {"electrons_per_atom": 4.9, "centre_eV": -3.4, "lower_mark_eV": -5.1, "upper_mark_eV": -0.9}, "O 2p": {"electrons_per_atom": 5.0, "centre_eV": -2.7, "lower_mark_eV": -4.8, "upper_mark_eV": -0.9}}, "shares_within_0.3_eV_of_the_valence_band_top_percent": {"O 2p": 64, "Mn 3d": 27, "Bi 6s": 3, "Y 4d": 1, "Bi 6p": 1, "the rest": 4}, "shares_within_0.3_eV_of_the_conduction_band_bottom_percent": {"Mn 3d": 49, "O 2p": 33, "Bi 6p": 5, "Y 4d": 5, "the rest": 8}, "shares_of_the_highest_filled_state_percent": {"O 2p": 70, "Mn 3d": 20, "Bi 6s": 6, "Bi 6p": 1, "Y 4d": 1, "the rest": 3}, "shares_of_the_lowest_empty_state_percent": {"Mn 3d": 46, "O 2p": 27, "Bi 6p": 13, "Y 4d": 1, "the rest": 12}, "other_spins_edge_below_the_valence_band_top_eV": 0.5, "other_spins_edge_above_the_conduction_band_bottom_eV": 0.88, "top_and_bottom_have_opposite_spins": false}, "ground_state": {"method": "r²SCAN+U", "program": "our DFT code", "energy_above_hull_meV_per_atom": 90, "magnetic_order": "ferromagnetic", "kind_of_order_is_decided_in_this_method": false}, "notes_on_the_results": {"notes": ["The remaining notes are on the crystal's structure and ground state.", "The magnetic order is undecided, since the lowest states are too close to rank with confidence.", "The gap depends on the order: in r²SCAN+U and on the same k-points, another state, with opposed spins and no net moment, has a gap that is 0.08 eV wider.", "The electrons with a U may settle in several states, and this is the lowest that a search found in this cell."]}, "run_times": {"this_property": ["Our DFT code, r²SCAN+U single point with density of states (10 atoms, 180 k-points, 12×12×12 k-mesh for the density of states, spin-polarised): 2.5 min on 16 vCPUs (AMD EPYC)."]}}